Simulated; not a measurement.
{"material": "amorphous Si₀.₈Ta₀.₂O₁.₅₃N₀.₃₈ on GaSb", "family": "amorphous insulators on silicon, germanium and other cubic channels", "design": {"channel": "GaSb", "host": "Si", "guest": "Ta", "share": 0.2, "nitrogen": 0.2}, "what": "band alignment of amorphous Si₀.₈Ta₀.₂O₁.₅₃N₀.₃₈ and GaSb(001), as the mean of 10 stacks", "method": "A stack is periodic, with two abrupt interfaces on GaSb(001), and has no native oxide, interlayer, hydrogen or fixed charge. Both of the channel's faces end in Ga. The insulator has just enough extra anions to take the electrons of the faces' cut bonds. The insulator was melted and quenched between the faces by the learned potential PET-MAD, with every mass set to 25 u, under restraints that keep the channel whole, its back bonds free of anions, the anions apart and the film unpolarised. Then r²SCAN relaxed it for up to about eight steps at one k-point, with the channel's inner planes held, and lined up the two sides by the potentials at their atoms. The insulator's edges are medians over 6 cells of the glass alone, which PET-MAD quenched and r²SCAN relaxed. They are from PBE0 with 1/ε∞ of exact exchange, in one snapshot of PET-MAD's zero-point and 300 K vibrations. The channel's edges are HSE06's at r²SCAN's lattice, with the valence edge raised as spin–orbit coupling raises r²SCAN's. The code is our DFT code, but for the channel's lattice and spin–orbit shift and the glass's ε∞, which are VASP's. The optical permittivity is from r²SCAN in VASP.", "check_against_measurements": {"summary": "This method failed its check, against internal photoemission from one group on 12 channels and photoemission from seven groups on silicon. Between channels, a change in the insulator's conduction edge over the channel's valence edge was 0.68 eV off (root mean square), where 0.5 was allowed and predicting no change gives 0.70. A change of insulator was 0.69 eV off for electrons, against 0.64, and 0.87 for holes, against 0.92. Without silica, both were about twice as far off as predicting no change. Against internal photoemission, the conduction edges of insulators other than silica lay 0.5 eV too low on silicon, on average, and 0.5 eV too high on germanium. Barriers for holes were 0.7 eV too high on average, and Al₂O₃'s and HfO₂'s on silicon 0.9 to 2.3 eV too high. Nine of the alloy channels weren't compared, SiGe among them. The channel's gap, which the barrier for electrons subtracts, is unchecked, as are the density, the permittivity and the bonds.", "properties": {}}, "caveats": ["The potential feels no long-range field, and it sets where the ions near the interface end up, and so the interface's dipole. Melting eight pairs again in r²SCAN moved their mean barriers by up to 0.7 eV, and the standard errors leave that out.", "A stack has a gap if r²SCAN gives it over 0.3 eV at its one k-point. The others are averaged in, and the mean is unsound if they are the majority.", "By our own rule, a cell is partly crystallised if its cations' strongest Bragg peak is over half a perfect crystal's. Glassy ones have 0.15 to 0.4 of it, and some lie between.", "The hybrid's gaps of these glasses can miss those of real films by about 2 eV either way. Silica's is 9.9 eV against a measured 8.9 (Afanas'ev and Stesmans, 2000)."], "percent_of_stacks_with_a_gap": 70.0, "channel_gap_ev": 0.516, "values": {"electron_barrier_ev": 2.53, "hole_barrier_ev": 3.318, "insulator_gap_ev": 6.364, "density_g_cm3": 3.555, "optical_permittivity": 2.798}, "standard_errors_of_sampling": {"electron_barrier_ev": 0.176, "hole_barrier_ev": 0.212, "insulator_gap_ev": 0.128, "density_g_cm3": 0.063, "optical_permittivity": 0.042}, "standard_deviation_between_stacks_ev": 0.492, "with_the_glass_edges_from": {"r2scan": {"electron_barrier_ev": 1.61, "hole_barrier_ev": 1.835}, "hse06": {"electron_barrier_ev": 1.957, "hole_barrier_ev": 2.527}, "dielectric_dependent_pbe0_at_rest": {"electron_barrier_ev": 2.682, "hole_barrier_ev": 3.574}}, "partly_crystallised_but_counted_with_the_rest": {"stacks": "0 of 10", "cells_of_the_glass": "0 of 6"}, "definitions": "The barrier for holes is the channel's valence edge less the insulator's, and that for electrons is the insulator's conduction edge less the channel's. By our own rule, the glass's valence edge passes over one filled level for every 20 anions, which in oxides usually puts it 0.2 to 0.7 eV under the highest, and with nitrogen can put it further. Its conduction edge passes over up to as many empty levels that are spread over fewer than ten atoms.", "run_times": ["r²SCAN and HSE06 on the channel's crystal in our DFT code (8 atoms): 64 s on 16 vCPUs (AMD EPYC).", "melt, quench and vibrations of the glass with PET-MAD, 6 runs (116 atoms): 1,273 to 3,053 s each on 4 vCPUs (AMD EPYC, Intel Xeon).", "r²SCAN relaxation of the glass in our DFT code, 6 runs (116 atoms): 181 to 275 s each on 16 vCPUs (AMD EPYC, Intel Xeon).", "levels of the glass in our DFT code, once with HSE06 and twice with dielectric-dependent PBE0, 6 runs (116 atoms): 162 to 408 s each on 16 vCPUs (AMD EPYC, Intel Xeon).", "melt and quench of the insulator on the channel with PET-MAD, 10 runs (273 atoms): 1,223 to 1,454 s each on 16 vCPUs (AMD EPYC).", "r²SCAN relaxation of the stack in our DFT code, 10 runs (273 atoms): 373 to 966 s each on 16 vCPUs (AMD EPYC, Intel Xeon)."]}